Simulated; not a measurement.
{"formula": "CaWO4", "space_group": "I4_1/a", "property": "the gap in a hybrid whose share of exact exchange follows the crystal's screening", "method": {"name": "a dielectric-dependent hybrid, starting from the crystal as relaxed in r²SCAN", "program": "dft", "run_in": "DD-r²SCANH with spin–orbit coupling", "in_general": "DD-r²SCANH is r²SCAN with a share 1/ε∞ of exact exchange at every range. Elements beyond Ni bring spin–orbit coupling, except beside some lanthanides. Zero-point motion, narrowing wide gaps by up to 1 eV, is omitted. Allowing for both, over 39 solids (Riemelmoser et al., 2026, Nat. Commun. 17, 8323) its mean error was 0.1 eV for gaps under 4.5 eV and 0.4 above. HSE06 rivals it only below 2 eV. The DFT code gives the permittivity and the levels, and our own scripts find the band edges among them.", "caveats": ["This hybrid has no fitted number, but its authors chose r²SCAN as its base by agreement with measured band gaps, and this crystal may have been among those compared."]}, "notes": ["The DFT code calculated the crystal as relaxed in r²SCAN, with no atom moved, in the dielectric-dependent hybrid DD-r²SCANH, which here is r²SCAN with 27.7% exact exchange at every range."], "structure": {"origin_choice": 2, "cell": {"a": 5.241, "c": 11.345}, "sites": [["Ca", "4a", 0, 0.25, 0.125], ["W", "4b", 0, 0.25, 0.625], ["O", "16f", 0.1539, 0.0086, 0.7109]], "relaxed_in": "r²SCAN", "starting_structure": "a measured one from the Crystallography Open Database"}, "values": {"band_gap_by_DD-r²SCANH_in_eV": 6.98, "excess_of_the_least_direct_gap_over_the_band_gap_by_DD-r²SCANH_in_eV": 0, "electronic_permittivity_by_r²SCAN": 3.61}, "notes_on_the_results": {"notes": ["That share is the inverse of the electronic permittivity, which by perturbation theory in r²SCAN is 3.61, the mean of the principal values 3.59, 3.59 and 3.63.", "Band gap in DD-r²SCANH, with spin–orbit coupling: 6.98 eV, direct, at Γ. Without the coupling the band gap is 7.02 eV."]}, "run_times": {"this_calculation": ["r²SCAN DFPT permittivity and Born charges with their ground state (12 atoms, 75 k-points): 33 s on 16 vCPUs (Intel Xeon).", "r²SCAN-based global hybrid single point with band energies (12 atoms, 32 k-points, bands at 3 k-points): 17 s on 16 vCPUs (AMD EPYC).", "r²SCAN+SOC single point with band energies (12 atoms, 36 k-points, with a search for the band edges over many further k-points): 37 s on 16 vCPUs (Intel Xeon).", "r²SCAN-based global hybrid+SOC single point (12 atoms, 32 k-points): 53 s on 16 vCPUs (Intel Xeon).", "Together these used 37 vCPU-minutes."]}}